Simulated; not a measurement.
{"formula": "ScInSn", "space_group": "Cmcm", "property": "electric field gradients and quadrupole couplings", "method": {"name": "r²SCAN", "program": "dft", "known_error": "In our tests on 74 crystals, 83 quadrupole couplings of various elements lay typically 10% from the measured ones, and within 25% four times in five, though small ones can be far off."}, "notes": ["The gradients are for atoms at rest. Vzz is the tensor's principal value of largest size. A coupling is the size of eQVzz/h, for the isotope's tabulated quadrupole moment Q (Stone, IAEA, INDC(NDS)-0833, 2021).", "Spin–orbit coupling is left out, which can move the gradients at and beside In and Sn. In our tests it moved some heavy elements' by next to nothing, and Bi's in Bi₂Se₃ by over half."], "caution": "Some of these results are doubtful; see the notes after them.", "structure": {"cell": {"a": 4.268, "b": 15.475, "c": 4.214}, "sites": [["Sc", "4c", 0, 0.089, 0.25], ["In", "4c", 0, 0.7449, 0.25], ["Sn", "4c", 0, 0.4284, 0.25]], "relaxed_in": "r²SCAN", "starting_structure": "a calculated one from the Alexandria database"}, "values": {"sites": {"Sc": {"Vzz_1e21_V_per_m2": 0.19, "asymmetry": 0.4, "isotope": "45Sc", "quadrupole_coupling_size_MHz": 1.02, "highest_NQR_line_MHz": 0.215}, "In": {"Vzz_1e21_V_per_m2": 2.33, "asymmetry": 0.4, "Vzz_axis": "along b", "isotope": "115In", "quadrupole_coupling_size_MHz": 43.5, "highest_NQR_line_MHz": 7.16}, "Sn": {"Vzz_1e21_V_per_m2": 19.0, "asymmetry": 0.62}}}, "ground_state": {"method": "r²SCAN", "program": "dft", "energy_above_hull_meV_per_atom": 11, "magnetic_order": "none"}, "notes_on_the_results": {"notes": ["By Löwdin's projections, In's p orbital along the axis of Vzz holds 0.73 electrons, and the two across it 0.69 each on average. These counts move charge from anions to cations, so they compare only between sites with like neighbours, and to about 0.03 electron. In our tests an imbalance of under 0.2 electron followed the gradient poorly.", "At Sc and Sn, a coarser mesh of k-points may change the gradient by up to a quarter, or by 0.04 × 10²¹ V/m² where it is small."]}, "run_times": {"this_property": ["r²SCAN single point with electric field gradients (6 atoms, 2,880 k-points): 17 s on 16 vCPUs (AMD EPYC).", "r²SCAN single point with electric field gradients (6 atoms, 1,350 k-points): 29 s on 4 vCPUs (AMD EPYC).", "r²SCAN single point (6 atoms, 672 k-points): 23 s on 4 vCPUs (AMD EPYC).", "Together these used 8.0 vCPU-minutes."]}}